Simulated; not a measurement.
{"what": "The passage of one Pt atom through monolayer 1T-HfS₂ with no defect.", "series": ["Metals through monolayer 1T-HfS₂ with no defect (the metal changes)", "Pt through openings in monolayer 1T-HfS₂ (the opening changes)", "Pt through sheets with no defect (the sheet changes)"], "method": "Plane-wave PAW DFT in our DFT code, with a smooth cutoff about 570 eV, Gaussian smearing of 0.01 eV, a dipole correction and a search for lower electronic states at each minimum and top. Structures, and every value that names no other method, are from r²SCAN+rVV10 on Γ alone, at its own lattice constant. The values of HSE06+rVV10, rev-vdW-DF2, RPBE are single points at those structures, and not their own minima or saddles. HSE06's rVV10 has our DFT code's own fitted damping. RPBE has no dispersion. Each value under energies includes the change that r²SCAN+rVV10 gave on a Γ-centred 3×3 k-mesh. The periodic cell is neutral, with one guest, and the sheet free-standing, with no substrate, metal film or field. Energies are static, with no zero-point or thermal terms, and with collinear spin and no spin–orbit coupling.", "search": "The learned potential PET-MAD-S 1.6 proposed the structures: it dropped the atom on up to ten spots of each face (or of one, where they're alike) and put it at 16 random places in the sheet, all within 2.4 Å of the cell's middle, and relaxed 7 ways through, of which 2 had their minima relaxed in DFT. The minima and tops given here were then relaxed in r²SCAN+rVV10, with every atom free and the cell fixed, the tops by a climbing elastic band. The atom was also dropped on any of the usual sites that those lacked in r²SCAN+rVV10 itself. The path is the lowest over all those hops, which may be joined through copies by symmetry. Hops that looked far lower than the highest weren't climbed. No path was tried on which the atom stays behind in place of one of the sheet's, so a lower route may exist. The landings and the path were chosen on the coarser k-mesh. In choosing the deepest minimum, one more within 0.15 eV of the lowest was also compared on the finer one.", "lab_check": "The barriers are unchecked, as we found no measured one for a metal's passage through a known opening. Against related measurements, mostly on supported sheets or bulk crystals, r²SCAN+rVV10 missed two of our marks. Taking a top under the free atom's energy plus 0.3 eV as passable, it gave 4 of 5 reported outcomes (3 of them inferred with DFT's help), but not the only one that was blocked, Au at bilayer silica. For K on graphene it gave a binding 46% (0.46 eV) stronger, and a height just over 7% lower, than those on graphite, against marks of 25% and 7%. It met our marks on 6 bond lengths in graphene's holes (1.2% off on average; 4 are EXAFS fits of N-doped carbon powders) and on adatoms' sites and magnetism (5 of 6 right, but not Co's site).", "known_errors": "The search can miss a lower path or minimum. A second one, with other random starts and twice the effort, moved 5 of 58 random cases' barriers by over 0.1 eV: one down by 0.4 eV (53%), and four up by 8 to 14%. Another learned potential led DFT to a barrier over 0.1 eV lower in 2 of 27 (by 4 to 5%), and to such a deeper minimum in 1 of 28 (by 7% of its binding). Cells about twice as large moved 10 barriers by 0.05 eV on average (1.5% of their mean, but 45% of the smallest), and their binding energies by up to 7%, though the cases that depend most on the k-mesh weren't among them. In 4 cases VASP, on the same structures, differed by up to 0.02 eV in the barrier (at most 8%) and up to 0.13 eV in the binding energy (29% of that one).", "definitions": "A minimum counts if the guest has pulled none of the sheet's atoms from its place, or else only where no other was found. A landing is the lowest such one that an atom dropped from that side relaxed into, which can lie within the sheet, or at which the proposed paths stopped at over 1.9 Å from the middle on that side, if the way from there has the same top. A barrier is the path's top over that landing, so it leaves out the energy to get away again afterwards. The binding energy is the free atom's and the empty sheet's, less that of the deepest minimum that counts, which needn't lie on the path. A height is over the sheet's middle plane, as that lies about the atom. The solid metal is fcc Pt.", "doubts": ["Some of these results are doubtful; see the notes after them."], "empty_sheet": {"cell": "Hf16S32", "unstrained_lattice_constant_A": 3.633, "faces_are_alike": true, "widest_straight_channel_radius_to_the_nuclei_A": 1.21, "cell_moment_muB": {"r²SCAN+rVV10": 0.0, "HSE06+rVV10": 0.0, "rev-vdW-DF2": 0.0, "RPBE": 0.0}, "highest_filled_and_lowest_empty_level_from_the_upper_vacuum_eV": {"r²SCAN+rVV10": [-6.69, -5.09], "HSE06+rVV10": [-7.04, -4.94]}}, "free_atom_moment_muB": {"r²SCAN+rVV10": 2.0, "HSE06+rVV10": 2.0, "rev-vdW-DF2": 2.0, "RPBE": 2.0}, "energies": {"barrier_from_above_eV": {"r²SCAN+rVV10": 2.36, "HSE06+rVV10": 2.51, "rev-vdW-DF2": 2.15, "RPBE": 2.27}, "binding_energy_eV": {"r²SCAN+rVV10": 4.63, "HSE06+rVV10": 4.49, "rev-vdW-DF2": 4.61, "RPBE": 3.59}, "top_over_the_free_atom_eV": {"r²SCAN+rVV10": -2.26, "HSE06+rVV10": -1.99, "rev-vdW-DF2": -2.46, "RPBE": -1.31}, "deepest_minimum_over_the_solid_metal_eV": {"r²SCAN+rVV10": 1.48}, "top_over_the_solid_metal_eV": {"r²SCAN+rVV10": 3.85}}, "agreement": {"barrier_from_above": "The 4 functionals span 0.36 eV (15% of r²SCAN+rVV10's value), and agree on the sign.", "binding_energy": "The 4 functionals span 1.04 eV (22% of r²SCAN+rVV10's value), and agree on the sign.", "top_over_the_free_atom": "The 4 functionals span 1.15 eV (51% of r²SCAN+rVV10's value), and agree on the sign."}, "rates": {"about": "log₁₀ of the passages a second of an atom at the upper landing, by Arrhenius's law with an assumed, and not calculated, attempt frequency of 10¹³ per second. It leaves out getting away on the far side, and the atom's leaving by easier ways.", "at_100_C": {"r²SCAN+rVV10": -18.9, "HSE06+rVV10": -20.9, "rev-vdW-DF2": -16.0, "RPBE": -17.7, "spread_in_decades": 4.9}, "at_400_C": {"r²SCAN+rVV10": -4.7, "HSE06+rVV10": -5.8, "rev-vdW-DF2": -3.1, "RPBE": -4.0, "spread_in_decades": 2.7}}, "landing_from_above": {"height_A": 1.93, "nearest_neighbours_A": {"S": [2.33, 2.33, 2.33], "Hf": [2.83, 2.84, 2.84]}, "guest_hirshfeld_moment_muB": 0.0, "guest_bader_charge_e": -0.19, "largest_move_of_a_sheet_atom_A": 0.21, "cell_moment_muB": {"r²SCAN+rVV10": 0.0, "HSE06+rVV10": 0.0, "rev-vdW-DF2": 0.0, "RPBE": 0.0}, "highest_filled_and_lowest_empty_level_from_the_upper_vacuum_eV": {"r²SCAN+rVV10": [-6.24, -4.99], "HSE06+rVV10": [-6.61, -4.85]}}, "top_of_the_path": {"height_A": 0.0, "nearest_neighbours_A": {"S": [2.34, 2.35], "Hf": [2.49, 2.49, 2.96, 2.96]}, "guest_hirshfeld_moment_muB": 0.0, "guest_bader_charge_e": -0.47, "sheet_bonds_opened": ["Hf–S from 2.54 to 4.09 Å", "Hf–S from 2.54 to 4.09 Å"], "largest_move_of_a_sheet_atom_A": 0.97, "cell_moment_muB": {"r²SCAN+rVV10": 0.0, "HSE06+rVV10": 0.0, "rev-vdW-DF2": 0.0, "RPBE": 0.0}, "highest_filled_and_lowest_empty_level_from_the_upper_vacuum_eV": {"r²SCAN+rVV10": [-6.49, -5.09], "HSE06+rVV10": [-6.87, -4.95]}, "energy_of_bending_the_sheet_alone_eV": 3.01}, "path": {"about": "From above to below, in r²SCAN+rVV10, without the finer mesh. Energies count from the landing from above, and the images' include the smearing's entropy.", "steps": [{"minimum_eV": 0.0, "height_A": 1.93, "nearest_neighbours_A": {"S": [2.33, 2.33, 2.33], "Hf": [2.83, 2.84, 2.84]}}, {"hop": "climbed", "top_eV": 2.03, "images_height_A": [1.93, 1.77, 1.65, 0.82, 0.0, -0.9, -1.65, -1.78, -1.93], "images_eV": [0.0, 0.03, 0.09, 1.24, 2.03, 1.19, 0.09, 0.04, 0.0], "images_cell_moment_muB": [0, 0, 0, 0, 0, 0, 0, 0, 0]}, {"minimum_eV": 0.0, "height_A": -1.93, "nearest_neighbours_A": {"S": [2.33, 2.33, 2.33], "Hf": [2.83, 2.84, 2.84]}}], "higher_paths_tops_eV": [2.27]}, "structures": {"about": "Cartesian positions in Å, from r²SCAN+rVV10, of the guest and of 24 of the sheet's atoms about its way.", "cell": [[14.533, 0.0, 0.0], [-7.267, 12.586, 0.0], [0.0, 0.0, 17.0]], "empty": ["Hf -0.91 1.57 0.00", "S 0.91 0.52 1.44", "S -0.91 -0.52 -1.44", "S -0.91 3.67 1.44", "S -2.72 2.62 -1.44", "Hf 0.91 -1.57 0.00", "S 2.73 -2.62 1.44", "S 0.91 -3.67 -1.44", "Hf 2.72 1.57 0.00", "S 4.54 0.53 1.44", "S 2.73 -0.52 -1.44", "Hf 0.91 4.72 0.00", "S 2.72 3.67 1.44", "S 0.91 2.62 -1.44", "Hf 4.54 -1.57 0.00", "S 4.54 2.62 -1.44", "S -4.54 -2.62 1.44", "Hf -4.54 1.57 0.00", "S -2.73 0.53 1.44", "S -4.54 -0.52 -1.44", "Hf -0.91 -4.72 0.00", "Hf -2.72 -1.57 0.00", "S -0.91 -2.62 1.44", "S -2.72 -3.67 -1.44"], "landing_from_above": ["Pt -0.91 -0.52 1.99", "Hf -0.91 1.57 0.08", "S 1.07 0.62 1.54", "S -0.91 -0.52 -1.40", "S -0.91 3.69 1.47", "S -2.69 2.61 -1.42", "Hf 0.91 -1.57 0.08", "S 2.74 -2.63 1.47", "S 0.92 -3.63 -1.42", "Hf 2.73 1.58 -0.05", "S 4.57 0.54 1.40", "S 2.70 -0.55 -1.42", "Hf 0.91 4.72 0.00", "S 2.75 3.68 1.40", "S 0.87 2.61 -1.42", "Hf 4.54 -1.57 0.00", "S 4.53 2.62 -1.49", "S -4.56 -2.63 1.47", "Hf -4.55 1.58 -0.06", "S -2.88 0.62 1.54", "S -4.51 -0.55 -1.42", "Hf -0.91 -4.73 -0.06", "Hf -2.72 -1.57 0.08", "S -0.91 -2.81 1.54", "S -2.73 -3.63 -1.42"], "top_of_the_path": ["Pt 0.00 0.00 0.00", "Hf -1.06 2.10 0.81", "S 0.91 0.92 1.96", "S -0.91 -0.92 -1.96", "S -0.97 4.20 1.90", "S -2.59 2.66 -1.10", "Hf 1.06 -2.10 -0.81", "S 2.59 -2.66 1.10", "S 0.97 -4.20 -1.90", "Hf 2.51 1.55 0.16", "S 4.49 0.44 1.42", "S 2.79 -0.43 -1.57", "Hf 0.96 4.87 0.21", "S 2.77 3.73 1.56", "S 0.68 2.76 -1.07", "Hf 4.55 -1.57 -0.13", "S 4.42 2.58 -1.35", "S -4.42 -2.58 1.35", "Hf -4.55 1.57 0.13", "S -2.79 0.43 1.57", "S -4.49 -0.44 -1.42", "Hf -0.96 -4.87 -0.21", "Hf -2.51 -1.55 -0.16", "S -0.68 -2.76 1.07", "S -2.77 -3.73 -1.56"]}, "notes_on_the_results": {"doubts": ["The finer k-mesh moved r²SCAN+rVV10's barrier from 2.02 to 2.36 eV, so it probably depends on the cell's size too."]}, "run_times": ["relaxation with r²SCAN+rVV10 in our DFT code (3 atoms): 8 s on 8 vCPUs (AMD EPYC).", "starting structures, relaxed by the learned potential PET-MAD-S 1.6 (48 atoms): 26 s on 4 vCPUs (AMD EPYC).", "r²SCAN+rVV10 relaxations in our DFT code, with searches for lower electronic states, 9 runs (48 to 49 atoms): 41 to 274 s each on 16 vCPUs (AMD EPYC, Intel Xeon).", "a search for resting places and paths, by the learned potential PET-MAD-S 1.6 (49 atoms): 613 s on 8 vCPUs (AMD EPYC).", "r²SCAN+rVV10 climbing elastic band in our DFT code, with a search for lower electronic states at its top, 3 runs (49 atoms): 440 to 1,241 s each on 16 vCPUs (AMD EPYC).", "single points in our DFT code, with searches for lower electronic states, by r²SCAN+rVV10, rev-vdW-DF2, RPBE, 5 runs (1 to 49 atoms): 229 to 451 s each on 16 vCPUs (AMD EPYC).", "HSE06+rVV10 single point in our DFT code, started from r²SCAN+rVV10's, with searches for lower electronic states, 4 runs (1 to 49 atoms): 27 to 45 s each on one H200.", "single points in our DFT code, with searches for lower electronic states, by r²SCAN+rVV10 (48 atoms): 89 s on 16 vCPUs (AMD EPYC).", "r²SCAN+rVV10 relaxation of the solid metal in our DFT code (1 atoms): 10 s on 8 vCPUs (AMD EPYC)."]}